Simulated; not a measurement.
{"formula": "NiMnIO6", "space_group": "C2/c", "property": "effective masses", "method": {"name": "r²SCAN+U without spin–orbit coupling or phonons, as the bare bands' conductivity masses, averaged over each edge's carriers at 300 K", "program": "The DFT code and BoltzTraP2 26.3.1", "known_error": "Our tests don't cover masses that fail their checks, or that are from a gap under 0.1 eV."}, "notes": ["Carrier masses, by BoltzTraP2 on the DFT code's bands in r²SCAN+U without spin–orbit coupling, whose gap is 0.06 eV. They are averaged over the carriers in all of a band edge's valleys at 300 K, with one relaxation time. Below, k is in the reciprocal axes of the conventional cell. The figures in these notes are only a guide, and aren't given as values.", "These masses can depend strongly on the U, and with the same U two codes differed by a quarter in one of our tests. Real carriers in such a crystal may hop as small polarons, which are left out.", "The remaining notes are on the crystal's structure and ground state.", "In our tests on oxides, the gap in r²SCAN with a U missed measured ones by 0.5 eV on average, and was about as often too wide as too narrow.", "r²SCAN+U can choose the wrong magnetic order, or give one to a crystal that really has none.", "With a U, an order of the d orbitals can distort a crystal far more than it really does."], "caution": "Some of these results are doubtful; see the notes after them.", "values": {"electron_mass_mₑ": null, "hole_mass_mₑ": null}, "structure": {"cell": {"a": 5.006, "b": 8.742, "c": 8.825, "beta": 92.15}, "sites": [["Ni", "4e", 0, 0.3451, 0.25], ["Mn", "4a", 0, 0, 0], ["I", "4e", 0, 0.6785, 0.25], ["O", "8f", 0.1605, 0.4808, 0.8705], ["O", "8f", 0.1624, 0.1645, 0.872], ["O", "8f", 0.1985, 0.1807, 0.3655]], "relaxed_in": "r²SCAN+U (U = 2.4 eV on Ni and 1.7 eV on Mn)", "starting_structure": "a calculated one from the Alexandria database"}, "ground_state": {"method": "r²SCAN+U", "program": "dft", "energy_above_hull_meV_per_atom": 79, "magnetic_order": "ferromagnetic", "kind_of_order_is_decided_in_this_method": false}, "notes_on_the_results": {"notes": ["Electrons, whose edge lies at a point near k = (0.37, 0, 0.31): 0.48 mₑ at 25° from the normal to the bc plane, 0.87 along b and 1.51 at 4° from [10−1], with a harmonic mean of 0.77. Their density-of-states mass, that of one band with both spins which would hold as many carriers as all their valleys do, is 0.84 mₑ. At the edge's own wavevector, the next band of its spin lies 0.56 eV higher. Among the states within 0.1 eV of the edge, that vertical distance falls to about 0.38 eV. The other spin's edge lies about 1.77 eV higher.", "Holes, whose edge lies at a point near k = (0.51, 0, 0.39): 0.94 mₑ along b, 1.46 at 16° from [101] and 2.57 at 15° from [10−1], with a harmonic mean of 1.40. Their density-of-states mass, that of one band with both spins which would hold as many carriers as all their valleys do, is 1.68 mₑ. At the edge's own wavevector, the next band of its spin lies 0.35 eV lower. Among the states within 0.1 eV of the edge, that vertical distance falls to about 0.09 eV. The other spin's edge lies about 0.75 eV lower.", "With a gap under 0.1 eV the masses are unsure, since a slight error in the levels could close it, or change a light mass greatly.", "The remaining notes are on the crystal's structure and ground state.", "The crystal's relaxation began in space group P-31c with 18 atoms in the primitive cell, and didn't keep that symmetry.", "The magnetic order is undecided, since the lowest states are too close to rank with confidence.", "The gap depends on the order: in r²SCAN+U and on the same k-points, another state, with opposed spins and no net moment, has a gap of 0.57 eV."]}, "run_times": {"this_property": ["r²SCAN+U single point with band energies, 6 runs (18 atoms, 500 k-points, spin-polarised): from 46 s (bands at 2 k-points) to 71 s (bands at 320 k-points) on 16 vCPUs (Intel Xeon), summing to 5.6 min.", "BoltzTraP2, band interpolation and Boltzmann transport (18 atoms, 5 bands, 605 irreducible k-points): 10 s on 4 vCPUs (AMD EPYC).", "Together these used 91 vCPU-minutes."]}}